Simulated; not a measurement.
{"formula": "AgCoO2", "space_group": "P6_3/mmc", "property": "Bader charges", "method": {"name": "r²SCAN+U (U = 2.3 eV on Co), with Bader's analysis of the density", "program": "our DFT code", "known_error": "In our tests on over 100 crystals, our DFT code's and VASP's mean charges of an element differed by 0.01 e in the median, and by about 0.3 e at most, in perchlorates, where our DFT code's match a calculation with all the electrons."}, "notes": ["A Bader charge is not an oxidation state: in a salt it's usually smaller, and in an alloy it also counts how the atoms share the space.", "Our own script averages the atoms' charges, and gives any maximum of the density on a bond between two like atoms of a non-metal or metalloid to those atoms.", "The remaining notes are on the crystal's structure and ground state.", "r²SCAN+U puts Cu's and Ag's filled d levels too high, so such a compound's gap is typically 0.8 to 1.5 eV too narrow, and can close."], "values": {"mean_charges_e": {"Ag": 0.52, "Co": 1.51, "O": -1.02}, "mean_basin_volumes_Å3": {"Ag": 16.5, "Co": 7.2, "O": 9.9}}, "structure": {"cell": {"a": 2.867, "c": 12.254}, "sites": [["Ag", "2c", "1/3", "2/3", 0.25], ["Co", "2a", 0, 0, 0], ["O", "4f", "1/3", "2/3", 0.0784]], "relaxed_in": "r²SCAN+U (U = 2.3 eV on Co)", "starting_structure": "a calculated one from the Materials Project"}, "ground_state": {"method": "r²SCAN+U", "program": "our DFT code", "energy_above_hull_meV_per_atom": 0, "magnetic_order": "none"}, "run_times": {"this_property": ["Our DFT code, r²SCAN+U single point with Bader charges (8 atoms, 507 k-points): 6 s on 4 vCPUs (AMD EPYC)."]}}